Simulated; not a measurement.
{"formula": "CaYRh4", "space_group": "F-43m", "property": "optical response and colour of a metal", "method": {"name": "r²SCAN", "program": "dft", "known_error": "In our tests on 21 metals, its reflectance near 633 nm missed the measured one by 4 percentage points in the median, but by 19 to 28 in copper, TiN and AuAl₂, and in an earlier test by 38 in VN."}, "notes": ["The spectrum is that of independent particles, without local fields or spin–orbit coupling. The free electrons' damping isn't calculated, but taken as 0.1 eV. The transitions between bands are smeared by 0.1 eV, and their lifetimes, which would smooth peaks and dips, are left out.", "A reflectance is a flat surface's at normal incidence, and the colour is that of its mirror reflection in daylight. They and ε are means over polarisations. The film is free-standing and has that mean ε, and the sunlight is AM1.5G. The sphere is far smaller than the wavelength, and a value for a range is a mean over photon energy.", "The lowest plasmon is taken as the first energy at which ε₁ rises through zero with an ε₂ under 2, or under 5 if that zero is sharp. The strongest peak of energy loss can lie far higher. Over 8 eV ε₁ often grazes zero, so the plasmon can be many eV wide, and another zero could have counted. Its energy hasn't been tested against measurement."], "structure": {"cell": {"a": 7.496}, "sites": [["Ca", "4a", 0, 0, 0], ["Y", "4c", 0.25, 0.25, 0.25], ["Rh", "16e", 0.625, 0.625, 0.625]], "relaxed_in": "r²SCAN", "starting_structure": "a calculated one, made by putting other elements into a structure from the Materials Project or the Crystallography Open Database and relaxing it with the learned potential PET-OMat"}, "values": {"unscreened_plasma_energy_of_free_electrons_eV": 4.58, "lowest_plasmon_eV": 9.86, "interband_onset_eV": null, "reflectance_percent": {"450 nm": 55, "550 nm": 64, "633 nm": 73, "650 nm": 74}, "permittivity_at_633_nm": {"ε1": -17, "ε2": 20}, "interband_ε2": {"0.5 eV": 47, "0.75 eV": 54, "1 eV": 54, "1.25 eV": 60, "1.5 eV": 53, "2 eV": 18, "3 eV": 12, "5 eV": 6.3}, "plasmonic_quality_−ε1/ε2_at_633_nm": 0.86, "colour_CIELAB": {"L*": 85, "a*": 3, "b*": 9, "C*": 9}, "sunlight_absorbed_by_an_opaque_piece_percent": 32, "daylight_through_a_10_nm_film_percent": 24, "absorption_of_a_small_sphere_in_water_um2_per_um3": {"400 to 700 nm": 16, "700 to 1350 nm": 2.6}, "mean_interband_ε2_from_800_to_2500_nm": 53}, "ground_state": {"method": "r²SCAN", "program": "dft", "energy_above_hull_meV_per_atom": 0, "magnetic_order": "none"}, "notes_on_the_results": {"notes": ["The mean ε₁ first rises through zero at 0.84 eV, but with an ε₂ of 50 that is too damped to count as a plasmon. The lowest zero that is sharp, or has little loss, is the plasmon at 9.86 eV.", "Up to 8 eV, the mean ε₂ of the transitions between bands has a local peak of 60 at 1.3 eV. It is already over 1 at 0.3 eV, the lowest energy that is looked at, so no onset is given. A clear window, in which it stays under 1 just above the plasmon, is looked for only where the plasmon lies under 5 eV.", "The absorption of a small sphere of it in water has no strong, clear peak between 0.5 and 5 eV, but rises to 84 μm² per μm³ by 5 eV. The sphere's plasmon needs ε₁ near −3.5 and a small ε₂."]}, "run_times": {"this_property": ["r²SCAN single point with independent-particle optics (6 atoms, 8×8×8 k-mesh, 62 empty bands): 4.5 min on 4 vCPUs (AMD EPYC)."]}}